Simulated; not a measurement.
{"formula": "Mo3Al", "space_group": "Pm-3n", "property": "dilute substitutional solute", "of": {"solute": "Mn"}, "method": {"name": "r²SCAN supercell, relaxed in a fixed cell and corrected for its strain", "program": "dft", "known_error": "In pure non-magnetic metals, plain r²SCAN missed 22 measured heats of solution by 0.13 eV on average and up to 0.5, 32 changes of volume by 0.6 Å³ and up to 3.8, with transition metals' the worst, and 18 bindings with a vacancy by 0.07 eV and up to 0.2, and all three heats at saturation were 0.3 to 0.7 eV too high; no compound was checked."}, "notes": ["One atom of Mn took the place of one of Al or Mo in a supercell of 64 atoms that repeats every 9.9 Å, and the atoms were relaxed in the fixed cell. Each of two unlike sites was calculated."], "structure": {"cell": {"a": 4.946}, "sites": [["Mo", "6c", 0.25, 0, 0.5], ["Al", "2a", 0, 0, 0]], "relaxed_in": "r²SCAN", "starting_structure": "a calculated one from the Materials Project"}, "values": {"replaces": "Al", "heat_of_solution_from_its_element_eV": 0.33, "chemical_potential_of_the_replaced_atom_for_that_heat_from_its_element_eV": -1.03, "heat_of_solution_at_saturation_eV": 0.33, "change_of_volume_Å3_per_solute_atom": 0.2, "solute_moment_μB": 3.5}, "ground_state": {"method": "r²SCAN", "program": "dft", "energy_above_hull_meV_per_atom": 0, "magnetic_order": "none"}, "notes_on_the_results": {"notes": ["Its heat of solution on Al is 0.33 eV, counted from antiferromagnetic δ-Mn (space group Im-3m, lower in r²SCAN than its usual form). That is for the growth of the host that favours the solute most, with a chemical potential, counted from the element at 0 K, of −1.03 eV for Al, in equilibrium with elemental Mo. The heat would be 0.55 eV on Mo, in the growth that favours each. So those differences needn't be site preferences. The Mn prefers the site of Al to that of Mo by 0.42 eV where the host is grown poorest in Al, and the site of Mo to that of Al by 0.36 eV where it is poorest in Mo. None of the compounds of Mn that were calculated would form first in that growth, so the heat at saturation is the same. The higher the heat at saturation, the less dissolves.", "With the Mn on Al, relaxing moves the nearest atoms: 12 Mo by under 0.01 Å. The Mn stays on the site, and as nearest neighbours has 12 Mo at 2.76 Å. By the cell's stress and the host's bulk modulus, each atom of Mn would hardly change the crystal's volume, by 0.2 Å³. The Mn has a moment of 3.47 μB. A real solute's may fluctuate or be screened, which this calculation can't show, and its size and heat depend on it. The cell has a net moment of 3.98 μB, along the solute's.", "On Mo the Mn would change the volume by −1.9 Å³, has a moment of 2.83 μB, and has 2 Mo at 2.48 Å and 4 Al at 2.74 Å.", "No site between the atoms was calculated. Each cell was relaxed again after the Mn had been pushed 0.3 Å off its place, so that no symmetry could hold it. That gained no more than 0.02 eV. A lower form may still have been missed. Zero-point motion and the entropy of vibrations are left out."]}, "run_times": {"this_property": ["Choice of a supercell: 2 s on 16 vCPUs (AMD EPYC).", "r²SCAN single point, 3 runs (8 atoms, 2,048 k-points): 9 to 13 s each on 4 vCPUs, summing to 34 s.", "r²SCAN single point, 4 runs (64 atoms, spin-polarised): from 18 s (3×3×3 k-mesh) to 4.3 min (256 k-points) on 16 vCPUs (AMD EPYC), summing to 7.0 min.", "r²SCAN relaxation in a fixed cell, 8 runs (64 atoms, 3×3×3 k-mesh): from 14 s (3 steps) to 3.8 min (spin-polarised, 5 steps) on 16 vCPUs (AMD EPYC), summing to 10 min.", "Together these used 4.7 vCPU-hours.", "Its runs, timed or not, include those on the perfect crystal, but not any shared ones behind its elements' energies and its competing phases."]}}